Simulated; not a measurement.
{"formula": "AgHg2BS4", "space_group": "Pmn2_1", "property": "Seebeck coefficient against doping and temperature", "of": {"carriers": "electrons"}, "method": {"name": "Boltzmann equation at a constant relaxation time, on HSE06's bands with spin–orbit coupling, as our own script fitted them to its levels and r²SCAN's", "program": "The DFT code and BoltzTraP2 26.3.1", "known_error": "In our tests on 16 doped crystals with gaps under 1 eV in r²SCAN, it missed 66 measured coefficients by 20 μV/K in the median, and nine in ten by under 70."}, "notes": ["BoltzTraP2 interpolated the bands from 136 k-points that symmetry leaves distinct, and misses further points near the edges by about 1 meV.", "Each mass is that of one parabolic band with as many electrons and the same conductivity or Seebeck coefficient.", "The values without an axis are for grains of all orientations side by side.", "While one sign of carrier conducts, the coefficient depends on how the relaxation time changes with energy, and not on its length. The second set of values has scattering in proportion to the density of states, which in doped crystals missed measurements by more, nearly always falling short, and sometimes had the wrong sign.", "The highest power factor is sought among the dopings of 10¹⁷ to 10²¹ per cm³ that give the coefficient the carriers' own sign, and leave the Fermi level within 0.5 eV of the gap.", "Doping only moves the Fermi level in the static crystal's bands, which is crude at 10²¹ per cm³. Phonon drag and polarons are left out, and whether the crystal can be so doped or so heated isn't calculated.", "The remaining notes are on the crystal's structure and ground state.", "r²SCAN puts Cu's and Ag's filled d levels too high, so such a compound's gap is typically 0.6 to 1.1 eV too narrow, and can close."], "caution": "Some of these results are doubtful; see the notes after them.", "values": {"net_doping_per_cm3": [1e+18, 1e+19, 1e+20, 1e+21], "seebeck_coefficient_microvolt_per_K": {"300 K": [-268, -103, -28, null], "600 K": [-359, -175, -56, null], "900 K": [-416, -226, -82, null]}, "seebeck_coefficient_with_scattering_by_density_of_states_microvolt_per_K": {"300 K": [-218, -66, -8, null], "600 K": [-303, -124, -18, null], "900 K": [-355, -167, -31, null]}, "seebeck_coefficient_by_axis_microvolt_per_K": {"a": {"300 K": [-268, -103, -28, null], "600 K": [-358, -175, -56, null], "900 K": [-415, -226, -83, null]}, "b": {"300 K": [-268, -103, -28, null], "600 K": [-359, -175, -55, null], "900 K": [-416, -226, -82, null]}, "c": {"300 K": [-269, -104, -28, null], "600 K": [-360, -176, -56, null], "900 K": [-417, -226, -82, null]}}, "conductivity_over_relaxation_time_1e18_per_ohm_m_s": {"300 K": [0.16, 1.5, 11, null], "600 K": [0.15, 1.4, 11, null], "900 K": [0.13, 1.3, 10, null]}, "conductivity_over_relaxation_time_by_axis_1e18_per_ohm_m_s": {"a": {"300 K": [0.15, 1.4, 10, null], "600 K": [0.14, 1.3, 10, null], "900 K": [0.13, 1.2, 9.8, null]}, "b": {"300 K": [0.13, 1.3, 9.2, null], "600 K": [0.12, 1.2, 9.0, null], "900 K": [0.11, 1.1, 8.7, null]}, "c": {"300 K": [0.19, 1.8, 13, null], "600 K": [0.18, 1.7, 13, null], "900 K": [0.16, 1.6, 13, null]}}, "undoped_seebeck_coefficient_microvolt_per_K": {"900 K": -725}, "undoped_seebeck_coefficient_with_scattering_by_density_of_states_microvolt_per_K": {"900 K": -889}, "undoped_seebeck_coefficient_by_axis_microvolt_per_K": {"a": {"900 K": -738}, "b": {"900 K": -660}, "c": {"900 K": -761}}, "undoped_conductivity_over_relaxation_time_1e18_per_ohm_m_s": {"900 K": 0.00028}, "undoped_conductivity_over_relaxation_time_by_axis_1e18_per_ohm_m_s": {"a": {"900 K": 0.00027}, "b": {"900 K": 0.00024}, "c": {"900 K": 0.00033}}, "undoped_carriers_of_each_sign_per_cm3": {"900 K": 1900000000000000.0}, "fermi_level_above_the_conduction_band_bottom_eV": {"300 K": [-0.01, 0.09, 0.37, null], "600 K": [-0.08, 0.06, 0.36, null], "900 K": [-0.18, 0.02, 0.35, null]}, "conductivity_mass_in_electron_masses": {"300 K": [0.18, 0.19, 0.26, null], "600 K": [0.19, 0.2, 0.26, null], "900 K": [0.21, 0.22, 0.27, null]}, "seebeck_mass_in_electron_masses": {"300 K": [0.17, 0.17, 0.2, null], "600 K": [0.18, 0.18, 0.2, null], "900 K": [0.18, 0.19, 0.21, null]}, "highest_power_factor_over_relaxation_time_1e10_W_per_m_K2_s": {"300 K": 1.6, "600 K": 4.5, "900 K": 8.0}, "doping_at_that_power_factor_per_cm3": {"300 K": 6e+18, "600 K": 2e+19, "900 K": 3e+19}, "seebeck_coefficient_at_that_power_factor_microvolt_per_K": {"300 K": -133, "600 K": -137, "900 K": -139}, "gap_of_these_bands_eV": 1.63}, "structure": {"cell": {"a": 7.796, "b": 6.621, "c": 6.456}, "sites": [["Ag", "2a", 0, 0.148, 0], ["Hg", "4b", 0.2432, 0.2992, 0.4694], ["B", "2a", 0, 0.8108, 0.4944], ["S", "2a", 0, 0.0816, 0.6084], ["S", "2a", 0, 0.8099, 0.1947], ["S", "4b", 0.2088, 0.6784, 0.5848]], "relaxed_in": "r²SCAN", "starting_structure": "a calculated one from the Alexandria database"}, "ground_state": {"method": "r²SCAN", "program": "dft", "energy_above_hull_meV_per_atom": 29, "magnetic_order": "none"}, "notes_on_the_results": {"notes": ["The bands are r²SCAN's, corrected by a fit to HSE06's own levels at 38 k-points. Near the edges the fit misses a point that is left out of it by about 4 meV, on average.", "The bands have a gap of 1.63 eV, against a gap of 0.97 eV in r²SCAN with spin–orbit coupling.", "Within 0.3 eV of their bottom, the conduction bands have minima at Γ (one valley).", "The undoped values hang on the gap, and the coefficient above all on the assumption that electrons and holes have the same relaxation time. At 900 K they hold only for a perfect crystal, since a real one's defects can outnumber so few carriers. At 900 K the coefficient can be tens of μV/K off, since the sums count no state over 18 kT from the Fermi level. At 300 and 600 K the gap is too wide for the sums to give them.", "A null Seebeck coefficient at one doping is where the Fermi level would lie over 0.5 eV beyond the gap, which wasn't calculated."]}, "run_times": {"this_property": ["r²SCAN+SOC single point with band energies, 6 runs (16 atoms, 72 k-points): from 22 s (bands at 5 k-points) to 66 s (bands at 87 k-points) on 16 vCPUs (AMD EPYC), summing to 3.5 min.", "Gaussian-process model of a hybrid's correction to the bands, 3 runs: 2 s each on 4 vCPUs (AMD EPYC), summing to 6 s.", "HSE06+SOC single point with band energies, 5 runs (16 atoms, 3×3×3 k-mesh, bands at 6 k-points, light settings): 1.7 to 2.9 min each on 32 vCPUs (AMD EPYC), summing to 12 min.", "BoltzTraP2, band interpolation and Boltzmann transport (16 atoms, 20 bands, 136 irreducible k-points): 8 s on 4 vCPUs (AMD EPYC).", "BoltzTraP2, band interpolation and search for valleys (16 atoms, 20 bands, 136 irreducible k-points): 6 s on 4 vCPUs (AMD EPYC).", "Together these used 7.2 vCPU-hours."]}}